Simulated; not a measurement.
{"formula": "C14H14F2N2NiO10S2", "space_group": "P-1", "property": "refractive index and optical absorption", "method": {"name": "r²SCAN+rVV10 by independent particles, moved to HSE06's gap, without excitons, local fields, phonons or spin–orbit coupling", "program": "dft", "known_error": "We have no test on magnets, and in our tests on 54 other crystals with direct gaps over 1.2 eV, it missed the refractive index measured below the gap by 3% on average."}, "notes": ["In a magnet one shift for all transitions is crude, and those within an ion's own shell, which colour many such crystals, are missing.", "The onsets share the error of HSE06's gap. In our tests on 44 magnetic insulators of 3d metals, HSE06 missed the measured gap, mostly an edge of absorption, by 0.7 eV on average, and was usually too wide.", "The remaining notes are on the crystal's structure and ground state.", "Without a U, the gap in r²SCAN+rVV10 of a compound with moments on an open d shell can be several times too narrow.", "r²SCAN+rVV10 can choose the wrong magnetic order, or give one to a crystal that really has none."], "caution": "The crystal's structure or ground state is in some doubt; see the notes after the results.", "structure": {"cell": {"a": 6.914, "b": 7.791, "c": 9.463, "alpha": 100.35, "beta": 106.07, "gamma": 111.8}, "sites": [["N", "2i", 0.2582, 0.1403, 0.2137], ["H", "2i", 0.0181, 0.6056, 0.1828], ["H", "2i", 0.0556, 0.7133, 0.4612], ["H", "2i", 0.0783, 0.7621, 0.841], ["H", "2i", 0.2479, 0.818, 0.0095], ["H", "2i", 0.2653, 0.0945, 0.8465], ["H", "2i", 0.3339, 0.2795, 0.9785], ["H", "2i", 0.3077, 0.3322, 0.6691], ["Ni", "1a", 0, 0, 0], ["C", "2i", 0.1716, 0.6429, 0.2781], ["C", "2i", 0.1926, 0.7039, 0.4317], ["C", "2i", 0.2242, 0.1992, 0.3452], ["C", "2i", 0.3516, 0.6298, 0.2474], ["C", "2i", 0.3967, 0.7522, 0.5462], ["C", "2i", 0.4241, 0.2584, 0.4874], ["C", "2i", 0.4435, 0.3212, 0.6391], ["O", "2i", 0.0486, 0.2045, 0.3468], ["O", "2i", 0.0927, 0.7839, 0.9493], ["O", "2i", 0.2042, 0.1684, 0.8988], ["O", "2i", 0.3658, 0.668, 0.8021], ["O", "2i", 0.4788, 0.0074, 0.8131], ["S", "2i", 0.4833, 0.8248, 0.7498], ["F", "2i", 0.3288, 0.5698, 0.0985]], "relaxed_in": "r²SCAN+rVV10", "starting_structure": "a measured one from the Crystallography Open Database"}, "values": {"refractive_index_at_long_wavelengths": 1.74, "electronic_permittivity": 3.02, "refractive_index_at_589_nm": 1.77, "refractive_index_at_589_nm_by_polarisation": {"at 22° from b": 1.54, "at 31° from a": 1.85, "at 24° from c": 1.9}, "birefringence_at_long_wavelengths": 0.319, "birefringence_at_589_nm": 0.352, "abbe_number": 30, "onset_of_direct_absorption_at_1_per_μm_eV": 4.4, "onset_above_band_gap_eV": 0.1, "onset_of_direct_absorption_at_10_per_μm_eV": 5.36, "direct_absorption_at_589_nm_per_μm": 0, "efficiency_of_an_ideal_solar_cell_0.5_μm_thick_by_direct_absorption_percent": 0.0}, "ground_state": {"method": "r²SCAN+rVV10", "program": "dft", "energy_above_hull_meV_per_atom": 237, "magnetic_order": "ferromagnetic", "kind_of_order_is_decided_in_this_method": false}, "notes_on_the_results": {"notes": ["Every transition is moved up by 1.41 eV, which makes the least direct gap 4.40 eV, as in HSE06. The band gap in HSE06 is 4.30 eV, and without a phonon or the flip of a spin nothing is absorbed between the two.", "The transition across r²SCAN+rVV10's least direct gap, at Γ, is weak: its Kane energy 2|p|²/m is 0.31 eV, as a mean over polarisations. That is summed over the 2 transitions within about 0.03 eV of the lowest. The first transition at that point whose mean Kane energy is 1 eV or more lies 1.10 eV higher.", "Some polarisation reaches 1 per μm at 4.40 eV, and at 5.25 eV all of them do, a spread of 0.85 eV. The first polarisation lies at 31° from c and the last at 22° from b, 78° apart. In between, the strongest absorption falls back to 0.12 per μm, at 4.82 eV.", "Up to 11 eV, the mean ε₂, smoothed by 0.1 eV, has peaks of 0.30 at 4.6 eV, 5.1 at 6.0 eV, 2.5 at 6.8 eV and 1.5 at 8.5 eV.", "The remaining notes are on the crystal's structure and ground state.", "Its volume ends 5% smaller than in the measured structure from which it began. The calculation leaves out thermal and zero-point expansion.", "The magnetic order is undecided, since the lowest states are too close to rank with confidence."]}, "run_times": {"this_property": ["HSE06 single point with band energies (45 atoms, 18 k-points, bands at 6 k-points, spin-polarised): 77 s on 16 vCPUs (Intel Xeon).", "r²SCAN+rVV10 single point with independent-particle optics (45 atoms, 96 k-points, 48-point k-mesh for the optics, 205 bands, k·p interpolation between the k-points, spin-polarised): 68 s on 16 vCPUs (AMD EPYC).", "r²SCAN+rVV10 single point with independent-particle optics (45 atoms, 96 k-points, 1 k-point for the optics, 68 empty bands, spin-polarised): 2.8 min on 16 vCPUs (Intel Xeon).", "Together these used 83 vCPU-minutes."]}}